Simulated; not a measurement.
{"formula": "Na2MgP2O7", "space_group": "R32", "property": "spin–orbit splittings at the band edges", "method": {"name": "r²SCAN with spin–orbit coupling", "program": "dft", "known_error": "In our tests on 11 semiconductors with no atom heavier than tellurium, r²SCAN's split-off energies were typically 5% under the measured ones (in Carrier and Wei, arXiv:cond-mat/0403409), while its gaps are usually too narrow, and its spin splittings have had only one test against measurement (Sakano et al., arXiv:1205.3005)."}, "notes": ["The bands, and so the gap, were made self-consistent with spin–orbit coupling, with no atom moved.", "Coordinates of k are in the reciprocal axes of the conventional cell.", "The remaining notes are on the crystal's structure and ground state.", "The gap in r²SCAN is typically 20 to 30% too narrow, by our tests."], "caution": "The crystal's structure or ground state is in some doubt; see the notes after the results.", "values": {"r²SCAN_gap_without_the_coupling_eV": 5.08, "r²SCAN_gap_with_the_coupling_eV": 5.08, "valence_top_at": "zone-boundary point k = (0.5, 0, 0.5)", "conduction_bottom_at": "Γ", "valence_spin_splitting_meV": 0, "valence_spin_splitting_coefficient_α_eV_Å": "under 0.05", "conduction_spin_splitting_meV": 0, "conduction_spin_splitting_coefficient_α_eV_Å": "under 0.05"}, "structure": {"cell": {"a": 5.33, "c": 19.538}, "sites": [["Na", "6c", 0, 0, 0.2666], ["Mg", "3a", 0, 0, 0], ["P", "6c", 0, 0, 0.4188], ["O", "3b", 0, 0, 0.5], ["O", "18f", 0.0224, 0.4715, 0.27]], "relaxed_in": "r²SCAN", "starting_structure": "a calculated one from the Alexandria database"}, "ground_state": {"method": "r²SCAN", "program": "dft", "energy_above_hull_meV_per_atom": 85, "magnetic_order": "none"}, "notes_on_the_results": {"notes": ["Without the coupling, neither edge is a threefold level that lies clear of the other bands, so no split-off energy is given.", "Spins at the valence edge: the band's two branches lie within 1 meV of each other. Near the zone-boundary point k = (0.5, 0, 0.5) they have no splitting that is linear in k, or one with a coefficient under 0.05 eV Å.", "Spins at the conduction edge: the band's two branches lie within 1 meV of each other. Near Γ they have no splitting that is linear in k, or one with a coefficient under 0.05 eV Å.", "The remaining notes are on the crystal's structure and ground state.", "The crystal lies 85 meV per atom above another structure of this formula, one built by analogy with a form of Na₂MnP₂O₇, in space group P-1."]}, "run_times": {"this_property": ["r²SCAN+SOC single point with band energies (12 atoms, 108 k-points, with a search for the band edges over many further k-points): 17 s on 16 vCPUs (Intel Xeon)."]}}